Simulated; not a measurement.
{"material": "amorphous B₀.₇Dy₀.₃O₁.₅ on Si", "family": "amorphous insulators on silicon, germanium and other cubic channels", "design": {"channel": "Si", "host": "B", "guest": "Dy", "share": 0.3, "nitrogen": 0}, "what": "one periodic stack of amorphous B₀.₇Dy₀.₃O₁.₅ and Si(001), with two interfaces", "formula": "Dy15B35O91Si88", "method": "A stack is periodic, with two abrupt interfaces on Si(001), and has no native oxide, interlayer, hydrogen or fixed charge. The insulator has just enough extra anions to take the electrons of the faces' cut bonds. The insulator was melted and quenched between the faces by the learned potential PET-MAD, with every mass set to 25 u, under restraints that keep the channel whole, its back bonds free of anions, the anions apart and the film unpolarised. Then r²SCAN relaxed it for up to about eight steps at one k-point, with the channel's inner planes held, and lined up the two sides by the potentials at their atoms. The insulator's edges are medians over 6 cells of the glass alone, which PET-MAD quenched and r²SCAN relaxed. They are from PBE0 with 1/ε∞ of exact exchange, in one snapshot of PET-MAD's zero-point and 300 K vibrations. The channel's edges are HSE06's at r²SCAN's lattice, with the valence edge raised as spin–orbit coupling raises r²SCAN's. The code is our DFT code, but for the channel's lattice and spin–orbit shift and the glass's ε∞, which are VASP's.", "check_against_measurements": {"summary": "This method failed its check, against internal photoemission from one group on 12 channels and photoemission from seven groups on silicon. Between channels, a change in the insulator's conduction edge over the channel's valence edge was 0.68 eV off (root mean square), where 0.5 was allowed and predicting no change gives 0.70. A change of insulator was 0.69 eV off for electrons, against 0.64, and 0.87 for holes, against 0.92. Without silica, both were about twice as far off as predicting no change. Against internal photoemission, the conduction edges of insulators other than silica lay 0.5 eV too low on silicon, on average, and 0.5 eV too high on germanium. Barriers for holes were 0.7 eV too high on average, and Al₂O₃'s and HfO₂'s on silicon 0.9 to 2.3 eV too high. Nine of the alloy channels weren't compared, SiGe among them. The channel's gap, which the barrier for electrons subtracts, is unchecked, as are the density, the permittivity and the bonds.", "properties": {}}, "known_limit": "Where our DFT code holds a lanthanide's 4f shell in the core, it uses pslibrary's PAW files with an added f projector. That projector was set by agreement with VASP, so a repeat in VASP isn't wholly independent.", "caveats": ["The potential feels no long-range field, and it sets where the ions near the interface end up, and so the interface's dipole. Melting eight pairs again in r²SCAN moved their mean barriers by up to 0.7 eV, and the standard errors leave that out.", "A stack has a gap if r²SCAN gives it over 0.3 eV at its one k-point. The others are averaged in, and the mean is unsound if they are the majority.", "The learned potential treated Dy as Y. DFT has Dy with its 4f shell in the core, so the edges leave out any 4f levels.", "By our own rule, a cell is partly crystallised if its cations' strongest Bragg peak is over half a perfect crystal's. Glassy ones have 0.15 to 0.4 of it, and some lie between.", "The hybrid's gaps of these glasses can miss those of real films by about 2 eV either way. Silica's is 9.9 eV against a measured 8.9 (Afanas'ev and Stesmans, 2000)."], "this_stack": {"electron_barrier_ev": 2.779, "hole_barrier_ev": 4.184, "r2scan_gap_at_one_k_point_ev": 1.271}, "mean_of_all_stacks": {"electron_barrier_ev": 2.708, "hole_barrier_ev": 4.253, "percent_with_a_gap": 100.0}, "partly_crystallised": false, "strongest_bragg_peak_of_the_cations": 0.172, "mean_atom_of_the_channel_faces": {"bonds_to_insulator_anions": 2.0, "bonds_to_insulator_cations": 0.0, "bonds_along_the_face": 0.0, "share_with_under_four_bonds": 0.0}, "largest_force_left_ev_angstrom": 0.047, "quench_ps": 13.8, "structure_from_learned_potential": {"lattice_angstrom": [[10.88, 0.0, 0.0], [0.0, 10.88, 0.0], [0.0, 0.0, 31.156]], "sites_fractional": [["Si", 0.9615, 0.9689, 0.4355], ["Si", 0.276, 0.2806, 0.4412], ["Si", 0.0333, 0.5291, 0.4352], ["Si", 0.2291, 0.7413, 0.4307], ["Si", 0.5228, 0.014, 0.4345], ["Si", 0.7291, 0.2187, 0.4381], ["Si", 0.486, 0.4831, 0.435], ["Si", 0.7497, 0.7597, 0.4365], ["Si", 0.1321, 0.3776, 0.394], ["Si", 0.3723, 0.1273, 0.3972], ["Si", 0.1129, 0.8763, 0.391], ["Si", 0.3734, 0.6229, 0.3923], ["Si", 0.6227, 0.3652, 0.3945], ["Si", 0.8712, 0.1218, 0.3926], ["Si", 0.621, 0.8714, 0.3899], ["Si", 0.8699, 0.6195, 0.3957], ["Si", 0.001, 0.2508, 0.3513], ["Si", 0.2484, 0.0014, 0.3512], ["Si", 0.992, 0.7454, 0.349], ["Si", 0.2509, 0.4992, 0.3481], ["Si", 0.4971, 0.2455, 0.3499], ["Si", 0.7486, 0.9987, 0.348], ["Si", 0.4957, 0.7472, 0.3483], ["Si", 0.7484, 0.494, 0.3511], ["Si", 0.125, 0.125, 0.3055], ["Si", 0.375, 0.375, 0.3055], ["Si", 0.125, 0.625, 0.3055], ["Si", 0.375, 0.875, 0.3055], ["Si", 0.625, 0.125, 0.3055], ["Si", 0.875, 0.375, 0.3055], ["Si", 0.625, 0.625, 0.3055], ["Si", 0.875, 0.875, 0.3055], ["Si", 0.0, 0.0, 0.2619], ["Si", 0.25, 0.25, 0.2619], ["Si", 0.0, 0.5, 0.2619], ["Si", 0.25, 0.75, 0.2619], ["Si", 0.5, 0.0, 0.2619], ["Si", 0.75, 0.25, 0.2619], ["Si", 0.5, 0.5, 0.2619], ["Si", 0.75, 0.75, 0.2619], ["Si", 0.125, 0.375, 0.2182], ["Si", 0.375, 0.125, 0.2182], ["Si", 0.125, 0.875, 0.2182], ["Si", 0.375, 0.625, 0.2182], ["Si", 0.625, 0.375, 0.2182], ["Si", 0.875, 0.125, 0.2182], ["Si", 0.625, 0.875, 0.2182], ["Si", 0.875, 0.625, 0.2182], ["Si", 0.0, 0.25, 0.1746], ["Si", 0.25, 0.0, 0.1746], ["Si", 0.0, 0.75, 0.1746], ["Si", 0.25, 0.5, 0.1746], ["Si", 0.5, 0.25, 0.1746], ["Si", 0.75, 0.0, 0.1746], ["Si", 0.5, 0.75, 0.1746], ["Si", 0.75, 0.5, 0.1746], ["Si", 0.125, 0.125, 0.1309], ["Si", 0.375, 0.375, 0.1309], ["Si", 0.125, 0.625, 0.1309], ["Si", 0.375, 0.875, 0.1309], ["Si", 0.625, 0.125, 0.1309], ["Si", 0.875, 0.375, 0.1309], ["Si", 0.625, 0.625, 0.1309], ["Si", 0.875, 0.875, 0.1309], ["Si", 0.003, 0.0015, 0.0852], ["Si", 0.2476, 0.2471, 0.0843], ["Si", 0.0017, 0.5013, 0.0855], ["Si", 0.2415, 0.7537, 0.087], ["Si", 0.4994, 0.0019, 0.0865], ["Si", 0.7455, 0.2534, 0.0871], ["Si", 0.5062, 0.4959, 0.0895], ["Si", 0.748, 0.7495, 0.0873], ["Si", 0.1224, 0.3747, 0.0394], ["Si", 0.3768, 0.1215, 0.0391], ["Si", 0.12, 0.8734, 0.0372], ["Si", 0.3724, 0.6178, 0.0523], ["Si", 0.6258, 0.3801, 0.0412], ["Si", 0.8708, 0.1297, 0.0449], ["Si", 0.6214, 0.8725, 0.0437], ["Si", 0.8735, 0.6282, 0.0426], ["Si", 0.9683, 0.2707, 0.9984], ["Si", 0.2876, 0.9575, 0.9969], ["Si", 0.9574, 0.7786, 0.9957], ["Si", 0.2771, 0.4884, 0.0033], ["Si", 0.4774, 0.2799, 0.9985], ["Si", 0.7545, 0.9956, 0.0024], ["Si", 0.4822, 0.742, 0.0069], ["Si", 0.7722, 0.4865, 0.9969], ["B", 0.0397, 0.288, 0.5472], ["O", 0.4325, 0.6746, 0.5946], ["O", 0.9788, 0.7199, 0.9491], ["O", 0.3364, 0.4519, 0.6558], ["O", 0.6201, 0.134, 0.8935], ["O", 0.8712, 0.3783, 0.9828], ["O", 0.8807, 0.1286, 0.8433], ["O", 0.1451, 0.4186, 0.8397], ["B", 0.3827, 0.0162, 0.9211], ["O", 0.7472, 0.5013, 0.7701], ["B", 0.0299, 0.7181, 0.769], ["Dy", 0.5516, 0.3356, 0.8801], ["O", 0.8376, 0.1493, 0.6485], ["Dy", 0.3748, 0.0717, 0.8065], ["O", 0.6397, 0.5992, 0.6108], ["B", 0.9629, 0.9583, 0.5238], ["O", 0.0101, 0.084, 0.7426], ["O", 0.6727, 0.8143, 0.7256], ["O", 0.9334, 0.2269, 0.5403], ["O", 0.4927, 0.0205, 0.9417], ["O", 0.466, 0.6963, 0.7826], ["O", 0.0186, 0.0063, 0.9158], ["Dy", 0.6587, 0.9932, 0.5315], ["Dy", 0.9448, 0.9658, 0.7995], ["O", 0.2723, 0.9969, 0.944], ["B", 0.7528, 0.3808, 0.7616], ["O", 0.8466, 0.9093, 0.5301], ["Dy", 0.1201, 0.0407, 0.6089], ["O", 0.9925, 0.85, 0.8641], ["O", 0.4602, 0.7232, 0.4922], ["B", 0.1975, 0.5968, 0.9254], ["O", 0.1194, 0.8328, 0.6283], ["B", 0.9905, 0.8378, 0.6267], ["O", 0.3774, 0.839, 0.9894], ["O", 0.0498, 0.4106, 0.5482], ["O", 0.3824, 0.383, 0.4527], ["O", 0.4353, 0.2826, 0.6126], ["O", 0.6862, 0.7354, 0.4838], ["O", 0.9485, 0.961, 0.6351], ["O", 0.9963, 0.4538, 0.4777], ["B", 0.3908, 0.0595, 0.5728], ["O", 0.7288, 0.5517, 0.9514], ["O", 0.9101, 0.7516, 0.6157], ["O", 0.33, 0.8314, 0.8177], ["O", 0.3538, 0.3794, 0.8685], ["O", 0.9109, 0.5772, 0.5327], ["O", 0.7033, 0.6341, 0.8463], ["O", 0.753, 0.0464, 0.7717], ["B", 0.0414, 0.131, 0.9202], ["O", 0.8001, 0.2652, 0.4811], ["B", 0.1243, 0.0715, 0.727], ["B", 0.2891, 0.0207, 0.703], ["O", 0.5358, 0.6465, 0.9719], ["O", 0.6544, 0.7303, 0.9128], ["O", 0.8675, 0.33, 0.755], ["B", 0.9372, 0.9275, 0.8946], ["O", 0.7548, 0.3217, 0.8528], ["O", 0.3187, 0.986, 0.5984], ["B", 0.2532, 0.3476, 0.8489], ["O", 0.9925, 0.0134, 0.4835], ["Dy", 0.8029, 0.1574, 0.7175], ["B", 0.8131, 0.2216, 0.8493], ["B", 0.1528, 0.1477, 0.8506], ["O", 0.6647, 0.3953, 0.638], ["O", 0.3722, 0.0107, 0.8778], ["Dy", 0.1998, 0.8738, 0.878], ["B", 0.8292, 0.0176, 0.6443], ["B", 0.6042, 0.6585, 0.8738], ["O", 0.1436, 0.2145, 0.5581], ["O", 0.298, 0.8379, 0.4643], ["O", 0.2174, 0.2338, 0.4866], ["O", 0.8181, 0.9092, 0.9015], ["O", 0.8567, 0.8633, 0.442], ["B", 0.5452, 0.641, 0.582], ["B", 0.6566, 0.8933, 0.6143], ["Dy", 0.3224, 0.8012, 0.6344], ["B", 0.6914, 0.8754, 0.6896], ["O", 0.242, 0.5867, 0.9663], ["O", 0.4807, 0.169, 0.7492], ["B", 0.5532, 0.2461, 0.7752], ["O", 0.5308, 0.5401, 0.6734], ["O", 0.632, 0.1059, 0.4556], ["B", 0.0849, 0.4894, 0.8708], ["B", 0.2351, 0.1891, 0.5274], ["O", 0.9087, 0.6957, 0.779], ["B", 0.682, 0.9732, 0.7966], ["O", 0.3733, 0.3826, 0.985], ["O", 0.5712, 0.5484, 0.4703], ["O", 0.7328, 0.9956, 0.6109], ["O", 0.9778, 0.5443, 0.8582], ["O", 0.5371, 0.2408, 0.9514], ["Dy", 0.6441, 0.2053, 0.617], ["B", 0.592, 0.1198, 0.9379], ["Dy", 0.8592, 0.6903, 0.8943], ["O", 0.508, 0.7492, 0.8564], ["B", 0.6163, 0.5067, 0.6408], ["O", 0.7848, 0.9625, 0.6855], ["O", 0.1397, 0.0353, 0.8332], ["O", 0.1057, 0.6166, 0.7616], ["O", 0.5126, 0.2526, 0.8154], ["B", 0.4928, 0.1362, 0.7052], ["O", 0.7444, 0.8777, 0.8171], ["O", 0.3894, 0.091, 0.6869], ["O", 0.6005, 0.1525, 0.6851], ["O", 0.3352, 0.124, 0.5383], ["O", 0.1313, 0.6386, 0.4497], ["O", 0.5146, 0.0679, 0.5756], ["Dy", 0.9558, 0.496, 0.7895], ["B", 0.388, 0.3652, 0.6342], ["Dy", 0.6872, 0.6952, 0.7787], ["O", 0.5627, 0.9893, 0.8101], ["O", 0.6922, 0.0764, 0.9644], ["O", 0.0129, 0.195, 0.9558], ["O", 0.1035, 0.1916, 0.8882], ["O", 0.2381, 0.226, 0.831], ["O", 0.6174, 0.8517, 0.6533], ["O", 0.5967, 0.6245, 0.5412], ["B", 0.9818, 0.4867, 0.5205], ["O", 0.3409, 0.649, 0.6881], ["B", 0.4076, 0.5545, 0.6733], ["O", 0.309, 0.8912, 0.7], ["Dy", 0.6239, 0.9304, 0.8803], ["Dy", 0.279, 0.748, 0.7488], ["B", 0.4356, 0.7563, 0.8196], ["Dy", 0.798, 0.7103, 0.5615], ["B", 0.4152, 0.8302, 0.4802], ["O", 0.6301, 0.8381, 0.5766], ["O", 0.8579, 0.8916, 0.9891], ["O", 0.2178, 0.6956, 0.9008], ["B", 0.5744, 0.6568, 0.4972], ["O", 0.0521, 0.9613, 0.5527], ["O", 0.1647, 0.0636, 0.6843], ["O", 0.4869, 0.9398, 0.4806], ["O", 0.1309, 0.4963, 0.911], ["B", 0.6152, 0.6176, 0.9379], ["O", 0.0829, 0.8315, 0.7687], ["O", 0.2398, 0.0536, 0.7486], ["O", 0.5608, 0.5527, 0.8996], ["O", 0.7226, 0.1844, 0.5466], ["B", 0.8166, 0.2288, 0.5232], ["O", 0.6539, 0.3003, 0.7558]]}, "structure_after_r2scan": {"lattice_angstrom": [[10.88, 0.0, 0.0], [0.0, 10.88, 0.0], [0.0, 0.0, 31.156]], "sites_fractional": [["Si", 0.9651, 0.9697, 0.4349], ["Si", 0.2807, 0.2836, 0.4413], ["Si", 0.0369, 0.5319, 0.4356], ["Si", 0.2329, 0.7414, 0.4313], ["Si", 0.527, 0.0162, 0.4349], ["Si", 0.7327, 0.2196, 0.4376], ["Si", 0.4893, 0.4841, 0.4363], ["Si", 0.7551, 0.7617, 0.4362], ["Si", 0.1341, 0.3789, 0.3947], ["Si", 0.3751, 0.1288, 0.3978], ["Si", 0.1169, 0.8765, 0.3914], ["Si", 0.377, 0.6235, 0.3932], ["Si", 0.6248, 0.3671, 0.3951], ["Si", 0.8738, 0.1223, 0.3926], ["Si", 0.6235, 0.8724, 0.3905], ["Si", 0.8732, 0.6204, 0.3959], ["Si", 0.0028, 0.2522, 0.351], ["Si", 0.2502, 0.0025, 0.351], ["Si", 0.9941, 0.7467, 0.349], ["Si", 0.2529, 0.5007, 0.3485], ["Si", 0.4992, 0.2473, 0.3499], ["Si", 0.75, 0.9997, 0.3479], ["Si", 0.4971, 0.7481, 0.3485], ["Si", 0.75, 0.4955, 0.351], ["Si", 0.125, 0.125, 0.3055], ["Si", 0.375, 0.375, 0.3055], ["Si", 0.125, 0.625, 0.3055], ["Si", 0.375, 0.875, 0.3055], ["Si", 0.625, 0.125, 0.3055], ["Si", 0.875, 0.375, 0.3055], ["Si", 0.625, 0.625, 0.3055], ["Si", 0.875, 0.875, 0.3055], ["Si", 0.0, 0.0, 0.2619], ["Si", 0.25, 0.25, 0.2619], ["Si", 0.0, 0.5, 0.2619], ["Si", 0.25, 0.75, 0.2619], ["Si", 0.5, 0.0, 0.2619], ["Si", 0.75, 0.25, 0.2619], ["Si", 0.5, 0.5, 0.2619], ["Si", 0.75, 0.75, 0.2619], ["Si", 0.125, 0.375, 0.2182], ["Si", 0.375, 0.125, 0.2182], ["Si", 0.125, 0.875, 0.2182], ["Si", 0.375, 0.625, 0.2182], ["Si", 0.625, 0.375, 0.2182], ["Si", 0.875, 0.125, 0.2182], ["Si", 0.625, 0.875, 0.2182], ["Si", 0.875, 0.625, 0.2182], ["Si", 0.0, 0.25, 0.1746], ["Si", 0.25, 0.0, 0.1746], ["Si", 0.0, 0.75, 0.1746], ["Si", 0.25, 0.5, 0.1746], ["Si", 0.5, 0.25, 0.1746], ["Si", 0.75, 0.0, 0.1746], ["Si", 0.5, 0.75, 0.1746], ["Si", 0.75, 0.5, 0.1746], ["Si", 0.125, 0.125, 0.1309], ["Si", 0.375, 0.375, 0.1309], ["Si", 0.125, 0.625, 0.1309], ["Si", 0.375, 0.875, 0.1309], ["Si", 0.625, 0.125, 0.1309], ["Si", 0.875, 0.375, 0.1309], ["Si", 0.625, 0.625, 0.1309], ["Si", 0.875, 0.875, 0.1309], ["Si", 0.0029, 0.0021, 0.0854], ["Si", 0.2481, 0.2471, 0.0844], ["Si", 0.0022, 0.5009, 0.0858], ["Si", 0.2419, 0.7541, 0.0873], ["Si", 0.4999, 0.0015, 0.0867], ["Si", 0.7457, 0.2542, 0.0873], ["Si", 0.5055, 0.4968, 0.0897], ["Si", 0.7485, 0.7496, 0.0875], ["Si", 0.1234, 0.3752, 0.0393], ["Si", 0.3786, 0.1227, 0.039], ["Si", 0.1223, 0.8754, 0.0372], ["Si", 0.3722, 0.6189, 0.0523], ["Si", 0.6274, 0.383, 0.0413], ["Si", 0.871, 0.1308, 0.0451], ["Si", 0.6228, 0.8733, 0.0441], ["Si", 0.8757, 0.6295, 0.043], ["Si", 0.9687, 0.2713, 0.999], ["Si", 0.2915, 0.9579, 0.9974], ["Si", 0.96, 0.7808, 0.9969], ["Si", 0.278, 0.4892, 0.0033], ["Si", 0.4794, 0.2821, 0.9994], ["Si", 0.7558, 0.9962, 0.003], ["Si", 0.4849, 0.7428, 0.0079], ["Si", 0.7754, 0.4887, 0.9976], ["B", 0.0481, 0.2988, 0.5472], ["O", 0.4436, 0.6777, 0.5973], ["O", 0.9819, 0.7236, 0.9498], ["O", 0.3462, 0.4672, 0.6533], ["O", 0.624, 0.1389, 0.8937], ["O", 0.8721, 0.3787, 0.9827], ["O", 0.8847, 0.137, 0.8452], ["O", 0.151, 0.4291, 0.8389], ["B", 0.3848, 0.0227, 0.921], ["O", 0.7581, 0.5124, 0.7715], ["B", 0.0408, 0.7311, 0.7676], ["Dy", 0.5549, 0.3418, 0.8819], ["O", 0.8473, 0.1591, 0.6489], ["Dy", 0.3829, 0.0807, 0.8074], ["O", 0.6517, 0.6049, 0.612], ["B", 0.9678, 0.9666, 0.5232], ["O", 0.0212, 0.0956, 0.7426], ["O", 0.6747, 0.8344, 0.7278], ["O", 0.9411, 0.2399, 0.5398], ["O", 0.4954, 0.0241, 0.9412], ["O", 0.4766, 0.7119, 0.7842], ["O", 0.0266, 0.0092, 0.9149], ["Dy", 0.6633, 0.0034, 0.5308], ["Dy", 0.9543, 0.9778, 0.7993], ["O", 0.2758, 0.9969, 0.944], ["B", 0.7619, 0.3915, 0.7633], ["O", 0.8508, 0.9185, 0.5302], ["Dy", 0.1289, 0.0492, 0.6083], ["O", 0.0, 0.8537, 0.8632], ["O", 0.4675, 0.725, 0.4933], ["B", 0.1986, 0.6023, 0.9253], ["O", 0.1263, 0.8411, 0.6274], ["B", 0.997, 0.8475, 0.6258], ["O", 0.3824, 0.8406, 0.9893], ["O", 0.06, 0.4212, 0.549], ["O", 0.3853, 0.3858, 0.455], ["O", 0.4482, 0.2915, 0.6145], ["O", 0.6938, 0.7329, 0.4839], ["O", 0.9585, 0.9708, 0.6361], ["O", 0.9985, 0.4596, 0.479], ["B", 0.3994, 0.0674, 0.5739], ["O", 0.7345, 0.556, 0.9517], ["O", 0.9147, 0.7636, 0.6148], ["O", 0.3374, 0.8457, 0.818], ["O", 0.3579, 0.387, 0.869], ["O", 0.9301, 0.5942, 0.5341], ["O", 0.7039, 0.6496, 0.8467], ["O", 0.761, 0.0595, 0.7721], ["B", 0.046, 0.1346, 0.9204], ["O", 0.8054, 0.2672, 0.4805], ["B", 0.135, 0.0804, 0.7268], ["B", 0.2996, 0.0293, 0.7026], ["O", 0.5399, 0.6467, 0.9731], ["O", 0.6587, 0.7373, 0.9148], ["O", 0.8761, 0.3401, 0.756], ["B", 0.9455, 0.9298, 0.8939], ["O", 0.7575, 0.3293, 0.8552], ["O", 0.3283, 0.9923, 0.5996], ["B", 0.2576, 0.3565, 0.8488], ["O", 0.9986, 0.0168, 0.4828], ["Dy", 0.8108, 0.1699, 0.7177], ["B", 0.8167, 0.2296, 0.8514], ["B", 0.1578, 0.1559, 0.8511], ["O", 0.6816, 0.4021, 0.64], ["O", 0.3713, 0.0257, 0.8778], ["Dy", 0.2054, 0.8813, 0.878], ["B", 0.839, 0.0274, 0.6448], ["B", 0.6065, 0.6693, 0.8753], ["O", 0.1508, 0.2242, 0.559], ["O", 0.3026, 0.8362, 0.4655], ["O", 0.2221, 0.2365, 0.4872], ["O", 0.8266, 0.91, 0.9015], ["O", 0.8618, 0.864, 0.4441], ["B", 0.5559, 0.6454, 0.5836], ["B", 0.6661, 0.9029, 0.6149], ["Dy", 0.3275, 0.8072, 0.6336], ["B", 0.6987, 0.8893, 0.6908], ["O", 0.2445, 0.5872, 0.9658], ["O", 0.4899, 0.1791, 0.7499], ["B", 0.5616, 0.2557, 0.7763], ["O", 0.5424, 0.5439, 0.6743], ["O", 0.6365, 0.1072, 0.457], ["B", 0.0864, 0.4982, 0.8695], ["B", 0.2413, 0.196, 0.528], ["O", 0.9189, 0.7057, 0.7764], ["B", 0.6908, 0.9835, 0.7964], ["O", 0.3752, 0.3842, 0.9852], ["O", 0.5736, 0.5455, 0.4731], ["O", 0.7424, 0.0052, 0.6117], ["O", 0.9793, 0.5512, 0.8558], ["O", 0.541, 0.2436, 0.9521], ["Dy", 0.6561, 0.2133, 0.6168], ["B", 0.5946, 0.1227, 0.9381], ["Dy", 0.8631, 0.6928, 0.8958], ["O", 0.5091, 0.7621, 0.8592], ["B", 0.6301, 0.5124, 0.6421], ["O", 0.7947, 0.9733, 0.6864], ["O", 0.1421, 0.0448, 0.8328], ["O", 0.1188, 0.6307, 0.7608], ["O", 0.5197, 0.2609, 0.8166], ["B", 0.5036, 0.1459, 0.706], ["O", 0.755, 0.8889, 0.8168], ["O", 0.4018, 0.0981, 0.6875], ["O", 0.6117, 0.1633, 0.6862], ["O", 0.3415, 0.1322, 0.5403], ["O", 0.1348, 0.6405, 0.4513], ["O", 0.5231, 0.0775, 0.577], ["Dy", 0.9692, 0.508, 0.7867], ["B", 0.3982, 0.3775, 0.6333], ["Dy", 0.6981, 0.7068, 0.7791], ["O", 0.5718, 0.9976, 0.8108], ["O", 0.696, 0.0741, 0.9634], ["O", 0.0124, 0.1957, 0.9559], ["O", 0.1108, 0.1974, 0.8893], ["O", 0.2422, 0.2347, 0.8312], ["O", 0.6276, 0.8622, 0.6542], ["O", 0.6057, 0.6309, 0.5427], ["B", 0.9927, 0.4981, 0.5212], ["O", 0.3552, 0.6593, 0.6888], ["B", 0.42, 0.5655, 0.6724], ["O", 0.3169, 0.8997, 0.6988], ["Dy", 0.6353, 0.9366, 0.8809], ["Dy", 0.2903, 0.7606, 0.749], ["B", 0.4432, 0.7708, 0.8209], ["Dy", 0.805, 0.7212, 0.5592], ["B", 0.4208, 0.8308, 0.4807], ["O", 0.637, 0.8487, 0.5773], ["O", 0.8595, 0.8929, 0.9896], ["O", 0.2215, 0.7021, 0.9011], ["B", 0.5806, 0.6573, 0.498], ["O", 0.0553, 0.9724, 0.553], ["O", 0.1758, 0.0744, 0.6841], ["O", 0.4916, 0.9415, 0.4811], ["O", 0.1273, 0.5055, 0.9103], ["B", 0.6199, 0.6223, 0.9389], ["O", 0.0921, 0.8447, 0.7684], ["O", 0.2503, 0.0605, 0.7485], ["O", 0.5656, 0.5602, 0.8999], ["O", 0.7321, 0.1913, 0.5473], ["B", 0.8245, 0.2362, 0.5227], ["O", 0.662, 0.3122, 0.7578]]}, "definitions": "The barrier for holes is the channel's valence edge less the insulator's, and that for electrons is the insulator's conduction edge less the channel's. By our own rule, the glass's valence edge passes over one filled level for every 20 anions, which in oxides usually puts it 0.2 to 0.7 eV under the highest, and with nitrogen can put it further. Its conduction edge passes over up to as many empty levels that are spread over fewer than ten atoms.", "run_times": ["r²SCAN and HSE06 on the channel's crystal in our DFT code (8 atoms): 26 s on 16 vCPUs (Intel Xeon).", "melt, quench and vibrations of the glass with PET-MAD, 6 runs (125 atoms): 1,876 to 4,051 s each on 4 vCPUs (AMD EPYC, Intel Xeon).", "r²SCAN relaxation of the glass in our DFT code, 6 runs (125 atoms): 214 to 1,326 s each on 16 vCPUs (AMD EPYC, Intel Xeon).", "levels of the glass in our DFT code, once with HSE06 and twice with dielectric-dependent PBE0, 6 runs (125 atoms): 291 to 507 s each on 16 vCPUs (AMD EPYC, Intel Xeon).", "melt and quench of the insulator on the channel with PET-MAD, 10 runs (229 atoms): 967 to 2,724 s each on 16 vCPUs (AMD EPYC, Intel Xeon).", "r²SCAN relaxation of the stack in our DFT code, 10 runs (229 atoms): 106 to 432 s each on 16 vCPUs (AMD EPYC, Intel Xeon)."]}